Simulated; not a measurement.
{"material": "amorphous Sc₀.₈B₀.₂O₁.₅ on InGaAs₂", "family": "amorphous insulators on silicon, germanium and other cubic channels", "design": {"channel": "InGaAs2", "host": "Sc", "guest": "B", "share": 0.2, "nitrogen": 0}, "what": "one cell of amorphous Sc₀.₈B₀.₂O₁.₅", "formula": "Sc35B9O66", "method": "Quenched from the melt with the learned potential PET-MAD, which also gave the vibrations, and relaxed with its cell in r²SCAN (our DFT code). The gap with vibrations is from one snapshot, so its difference from the gap at rest is noisy. A gap is at Γ. It passes over one filled level for every 20 anions, and up to as many empty ones that are spread over fewer than ten atoms. The number of empty levels that are passed over is 1 in r²SCAN, 0 in HSE06, and in dielectric-dependent PBE0 0 at rest and 0 in the snapshot. So those four gaps may not all end on the same level. With no empty level passed over in each, and the same filled ones, the gaps would be 4.41, 5.71, 6.59 and 6.15 eV. Our DFT code is version 0.2.0, and VASP is version 6.6.1, in our patched build r10. PET-MAD gives forces in two ways, as the gradient of its energy and by a quicker direct prediction, which needn't agree with it. This cell was quenched with the gradient, and the glasses in the method's own check against measurements with the direct forces. The optical permittivity is from r²SCAN in VASP.", "check_against_measurements": {"summary": "This method failed its check, against internal photoemission from one group on 12 channels and photoemission from seven groups on silicon. Between channels, a change in the insulator's conduction edge over the channel's valence edge was 0.68 eV off (root mean square), where 0.5 was allowed and predicting no change gives 0.70. A change of insulator was 0.69 eV off for electrons, against 0.64, and 0.87 for holes, against 0.92. Without silica, both were about twice as far off as predicting no change. Against internal photoemission, the conduction edges of insulators other than silica lay 0.5 eV too low on silicon, on average, and 0.5 eV too high on germanium. Barriers for holes were 0.7 eV too high on average, and Al₂O₃'s and HfO₂'s on silicon 0.9 to 2.3 eV too high. Nine of the alloy channels weren't compared, SiGe among them. The channel's gap, which the barrier for electrons subtracts, is unchecked, as are the density, the permittivity and the bonds.", "properties": {}}, "caveats": ["By our own rule, a cell is partly crystallised if its cations' strongest Bragg peak is over half a perfect crystal's. Glassy ones have 0.15 to 0.4 of it, and some lie between.", "The hybrid's gaps of these glasses can miss those of real films by about 2 eV either way. Silica's is 9.9 eV against a measured 8.9 (Afanas'ev and Stesmans, 2000)."], "quench_ps": 14.4, "partly_crystallised": false, "density_g_cm3": 3.406, "optical_permittivity_zz": 3.831, "gap_ev": {"r2scan": 4.431, "hse06": 5.709, "dielectric_dependent_pbe0": 6.595, "dielectric_dependent_pbe0_with_vibrations": 6.151}, "cations": {"B": {"anions_around": 3.222, "median_bond_angstrom": 1.389}, "Sc": {"anions_around": 6.0, "median_bond_angstrom": 2.119}}, "largest_force_left_ev_angstrom": 0.053, "structure_from_learned_potential": {"lattice_angstrom": [[11.032, 0.0, 0.0], [0.0, 11.032, 0.0], [0.0, 0.0, 11.032]], "sites_fractional": [["O", 0.9546, 0.5741, 0.775], ["B", 0.0404, 0.8038, 0.3255], ["O", 0.7203, 0.2098, 0.7595], ["O", 0.6928, 0.2081, 0.1134], ["Sc", 0.0789, 0.1809, 0.9572], ["O", 0.2397, 0.528, 0.0142], ["B", 0.9644, 0.6539, 0.6777], ["O", 0.8093, 0.9816, 0.6982], ["O", 0.6352, 0.6818, 0.7997], ["Sc", 0.4434, 0.5219, 0.1336], ["O", 0.1805, 0.6646, 0.7972], ["Sc", 0.6481, 0.3124, 0.615], ["O", 0.2594, 0.3797, 0.7332], ["Sc", 0.9326, 0.3923, 0.8001], ["O", 0.3637, 0.7787, 0.3543], ["O", 0.4167, 0.1133, 0.0951], ["O", 0.9658, 0.7756, 0.7099], ["Sc", 0.509, 0.237, 0.1798], ["B", 0.1811, 0.907, 0.0534], ["O", 0.6073, 0.839, 0.3068], ["O", 0.7692, 0.7498, 0.5935], ["B", 0.5438, 0.4211, 0.3925], ["Sc", 0.7622, 0.8109, 0.7749], ["O", 0.73, 0.468, 0.6832], ["Sc", 0.9021, 0.8958, 0.559], ["O", 0.5927, 0.8839, 0.6836], ["O", 0.2977, 0.9863, 0.3648], ["O", 0.7883, 0.5386, 0.0948], ["Sc", 0.172, 0.6185, 0.1561], ["Sc", 0.0222, 0.7118, 0.8894], ["O", 0.6984, 0.0099, 0.9275], ["O", 0.149, 0.7984, 0.0063], ["Sc", 0.6197, 0.0575, 0.7238], ["O", 0.5265, 0.1631, 0.5943], ["O", 0.2048, 0.5173, 0.5219], ["Sc", 0.9617, 0.0299, 0.1838], ["O", 0.761, 0.9471, 0.4502], ["Sc", 0.8963, 0.2892, 0.396], ["O", 0.4107, 0.3572, 0.0694], ["Sc", 0.9609, 0.4397, 0.0849], ["O", 0.8377, 0.3425, 0.2162], ["Sc", 0.4294, 0.9974, 0.9589], ["Sc", 0.4239, 0.121, 0.4472], ["O", 0.2403, 0.1895, 0.8763], ["O", 0.9351, 0.1832, 0.8455], ["O", 0.563, 0.6511, 0.2139], ["O", 0.5663, 0.9072, 0.0618], ["Sc", 0.6945, 0.0091, 0.2965], ["Sc", 0.1371, 0.0436, 0.4545], ["O", 0.179, 0.2561, 0.1115], ["O", 0.4151, 0.5904, 0.8273], ["O", 0.6279, 0.6555, 0.4249], ["O", 0.9988, 0.3179, 0.6535], ["Sc", 0.7668, 0.572, 0.5384], ["Sc", 0.7732, 0.1853, 0.9364], ["O", 0.9076, 0.1819, 0.0797], ["O", 0.4738, 0.0989, 0.8218], ["O", 0.0936, 0.6913, 0.321], ["O", 0.9617, 0.613, 0.562], ["O", 0.8016, 0.389, 0.9455], ["O", 0.0532, 0.3724, 0.9389], ["O", 0.5583, 0.1196, 0.3223], ["Sc", 0.6281, 0.8319, 0.5027], ["Sc", 0.2109, 0.3523, 0.2671], ["O", 0.3599, 0.6887, 0.1057], ["O", 0.0049, 0.0547, 0.5694], ["Sc", 0.3809, 0.2255, 0.7262], ["Sc", 0.4593, 0.8081, 0.1871], ["Sc", 0.0472, 0.5341, 0.4146], ["O", 0.3399, 0.2236, 0.303], ["O", 0.0012, 0.6227, 0.057], ["O", 0.0461, 0.8733, 0.428], ["O", 0.09, 0.0953, 0.2917], ["O", 0.5074, 0.3595, 0.7335], ["O", 0.6081, 0.4828, 0.9912], ["B", 0.7279, 0.4703, 0.0088], ["Sc", 0.2595, 0.0973, 0.1879], ["Sc", 0.2634, 0.3573, 0.9617], ["Sc", 0.5825, 0.5057, 0.8102], ["O", 0.8557, 0.7804, 0.9369], ["O", 0.105, 0.009, 0.0533], ["O", 0.2935, 0.9236, 0.1049], ["Sc", 0.4794, 0.7551, 0.7408], ["O", 0.4413, 0.4361, 0.4549], ["O", 0.8688, 0.4808, 0.4008], ["O", 0.7991, 0.2312, 0.5292], ["O", 0.301, 0.5183, 0.2654], ["O", 0.9807, 0.8452, 0.2225], ["Sc", 0.8588, 0.7352, 0.113], ["B", 0.6818, 0.9513, 0.037], ["B", 0.3711, 0.8906, 0.4068], ["Sc", 0.7334, 0.4978, 0.2729], ["O", 0.6556, 0.4137, 0.4469], ["O", 0.8332, 0.1383, 0.2775], ["O", 0.3868, 0.8429, 0.8682], ["O", 0.3965, 0.6686, 0.5977], ["O", 0.266, 0.1727, 0.5605], ["O", 0.7704, 0.6876, 0.2688], ["Sc", 0.2816, 0.5581, 0.697], ["B", 0.8108, 0.2201, 0.1712], ["O", 0.5529, 0.414, 0.2644], ["O", 0.0822, 0.3346, 0.4121], ["B", 0.6446, 0.71, 0.3018], ["Sc", 0.1625, 0.3283, 0.5838], ["Sc", 0.301, 0.6932, 0.9307], ["Sc", 0.8886, 0.1512, 0.6687], ["O", 0.4546, 0.9278, 0.4889], ["Sc", 0.3565, 0.5967, 0.4351], ["O", 0.7729, 0.9403, 0.125], ["O", 0.0717, 0.473, 0.2246]]}, "structure_after_r2scan": {"lattice_angstrom": [[11.008, 0.232, -0.097], [0.232, 10.909, 0.095], [-0.097, 0.095, 11.076]], "sites_fractional": [["O", 0.9551, 0.5727, 0.7739], ["B", 0.0517, 0.7997, 0.3305], ["O", 0.7217, 0.2137, 0.7595], ["O", 0.6903, 0.2066, 0.1155], ["Sc", 0.0689, 0.1776, 0.9701], ["O", 0.2394, 0.5282, 0.0129], ["B", 0.9687, 0.6531, 0.6773], ["O", 0.81, 0.9808, 0.6936], ["O", 0.6335, 0.6809, 0.7885], ["Sc", 0.4427, 0.5178, 0.1293], ["O", 0.1814, 0.6598, 0.796], ["Sc", 0.6547, 0.3144, 0.608], ["O", 0.2604, 0.3701, 0.751], ["Sc", 0.9171, 0.3943, 0.7968], ["O", 0.3683, 0.7781, 0.3478], ["O", 0.42, 0.0984, 0.1058], ["O", 0.9708, 0.775, 0.709], ["Sc", 0.5068, 0.2318, 0.1799], ["B", 0.1715, 0.9034, 0.0567], ["O", 0.603, 0.8448, 0.3022], ["O", 0.7735, 0.7495, 0.5951], ["B", 0.5442, 0.4221, 0.3873], ["Sc", 0.7606, 0.8083, 0.772], ["O", 0.7431, 0.4627, 0.6838], ["Sc", 0.9077, 0.8943, 0.5589], ["O", 0.5934, 0.8888, 0.6824], ["O", 0.2991, 0.9881, 0.3629], ["O", 0.7861, 0.5426, 0.0926], ["Sc", 0.1711, 0.6199, 0.153], ["Sc", 0.0223, 0.7056, 0.89], ["O", 0.7026, 0.0116, 0.9227], ["O", 0.1444, 0.7944, 0.0075], ["Sc", 0.6253, 0.0584, 0.7338], ["O", 0.5332, 0.1665, 0.5934], ["O", 0.206, 0.507, 0.5278], ["Sc", 0.9607, 0.0254, 0.1938], ["O", 0.7686, 0.9414, 0.4419], ["Sc", 0.8977, 0.2866, 0.3943], ["O", 0.4079, 0.3509, 0.0649], ["Sc", 0.9601, 0.4388, 0.0878], ["O", 0.8335, 0.3435, 0.2162], ["Sc", 0.3839, 0.0262, 0.9426], ["Sc", 0.4273, 0.1186, 0.448], ["O", 0.2405, 0.1552, 0.9104], ["O", 0.9321, 0.1785, 0.8517], ["O", 0.5677, 0.649, 0.2162], ["O", 0.5701, 0.8993, 0.0485], ["Sc", 0.6954, 0.0076, 0.2893], ["Sc", 0.1402, 0.0424, 0.4583], ["O", 0.1731, 0.2594, 0.1197], ["O", 0.4194, 0.5984, 0.8264], ["O", 0.6378, 0.6612, 0.4246], ["O", 0.9989, 0.3138, 0.663], ["Sc", 0.7728, 0.5728, 0.5382], ["Sc", 0.7712, 0.1863, 0.9398], ["O", 0.905, 0.1821, 0.0845], ["O", 0.478, 0.1175, 0.8249], ["O", 0.1133, 0.6874, 0.332], ["O", 0.9664, 0.6126, 0.5621], ["O", 0.7905, 0.3925, 0.9434], ["O", 0.0468, 0.37, 0.9405], ["O", 0.5626, 0.121, 0.3293], ["Sc", 0.634, 0.8366, 0.5004], ["Sc", 0.2105, 0.3529, 0.2728], ["O", 0.3638, 0.6888, 0.0993], ["O", 0.0117, 0.0501, 0.5754], ["Sc", 0.3991, 0.2384, 0.7106], ["Sc", 0.4623, 0.8126, 0.1731], ["Sc", 0.0463, 0.5311, 0.4157], ["O", 0.3424, 0.2213, 0.3035], ["O", 0.9998, 0.6206, 0.0572], ["O", 0.0536, 0.8733, 0.4292], ["O", 0.0872, 0.0985, 0.2971], ["O", 0.5089, 0.3801, 0.7124], ["O", 0.6005, 0.4895, 0.9957], ["B", 0.7219, 0.4754, 0.0114], ["Sc", 0.2595, 0.0961, 0.1925], ["Sc", 0.2546, 0.3546, 0.9618], ["Sc", 0.589, 0.5084, 0.8089], ["O", 0.8538, 0.7774, 0.9326], ["O", 0.0887, 0.003, 0.0595], ["O", 0.2844, 0.9226, 0.1039], ["Sc", 0.4717, 0.765, 0.7327], ["O", 0.4434, 0.4431, 0.4495], ["O", 0.869, 0.4823, 0.3998], ["O", 0.8064, 0.2307, 0.5299], ["O", 0.2998, 0.5163, 0.2613], ["O", 0.9877, 0.8368, 0.226], ["Sc", 0.8567, 0.7392, 0.1114], ["B", 0.6802, 0.9481, 0.0294], ["B", 0.3742, 0.8876, 0.403], ["Sc", 0.728, 0.5041, 0.2714], ["O", 0.658, 0.416, 0.4418], ["O", 0.832, 0.1369, 0.2804], ["O", 0.3746, 0.8563, 0.8578], ["O", 0.3859, 0.6721, 0.5954], ["O", 0.2734, 0.1761, 0.5621], ["O", 0.7721, 0.6931, 0.2655], ["Sc", 0.2894, 0.5526, 0.7005], ["B", 0.8081, 0.2207, 0.1735], ["O", 0.5518, 0.4096, 0.2612], ["O", 0.0812, 0.332, 0.4192], ["B", 0.6461, 0.7151, 0.3002], ["Sc", 0.1591, 0.3268, 0.5928], ["Sc", 0.3024, 0.7013, 0.9258], ["Sc", 0.8931, 0.1469, 0.6743], ["O", 0.4544, 0.9218, 0.49], ["Sc", 0.3435, 0.6011, 0.4328], ["O", 0.7734, 0.9368, 0.121], ["O", 0.0682, 0.4757, 0.2285]]}, "run_times": ["r²SCAN and HSE06 on the channel's crystal in our DFT code (8 atoms): 279 s on 16 vCPUs (AMD EPYC).", "melt and quench of the insulator on the channel with PET-MAD, 10 runs (250 atoms): 962 to 1,588 s each on 16 vCPUs (AMD EPYC).", "r²SCAN relaxation of the stack in our DFT code, 10 runs (250 atoms): 298 to 960 s each on 16 vCPUs (AMD EPYC, Intel Xeon).", "melt, quench and vibrations of the glass with PET-MAD, on its energy's gradient, 6 runs (110 atoms): 3,380 to 3,686 s each on 4 vCPUs (AMD EPYC).", "r²SCAN relaxation of the glass in our DFT code, 6 runs (110 atoms): 105 to 406 s each on 16 vCPUs (AMD EPYC, Intel Xeon).", "levels of the glass in our DFT code, once with HSE06 and twice with dielectric-dependent PBE0, 6 runs (110 atoms): 232 to 527 s each on 16 vCPUs (AMD EPYC, Intel Xeon)."]}